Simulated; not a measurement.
{"formula": "Ba2PdPt4Sn3", "space_group": "P-4m2", "property": "electric field gradients and quadrupole couplings", "method": {"name": "r²SCAN", "program": "our DFT code", "known_error": "These runs use's own PAW data, which differ from the ground state's."}, "notes": ["The gradients are for atoms at rest. Vzz is the tensor's principal value of largest size. A coupling is the size of eQVzz/h, for the isotope's tabulated quadrupole moment Q (Stone, IAEA, INDC(NDS)-0833, 2021). A site's number counts its element's sites in the structure's order.", "Spin–orbit coupling is left out, which can move the gradients at and beside Pt and Sn. In our tests it moved some heavy elements' by next to nothing, and Bi's in Bi₂Se₃ by over half."], "caution": "Some of these results are doubtful; see the notes after them.", "structure": {"cell": {"a": 4.636, "c": 10.937}, "sites": [["Ba", "2g", 0, 0.5, 0.2428], ["Pd", "1a", 0, 0, 0], ["Pt", "1c", 0.5, 0.5, 0.5], ["Pt", "1d", 0, 0, 0.5], ["Pt", "2g", 0, 0.5, 0.8667], ["Sn", "1b", 0.5, 0.5, 0], ["Sn", "2g", 0, 0.5, 0.6227]], "relaxed_in": "r²SCAN", "starting_structure": "a calculated one from the Alexandria database"}, "values": {"sites": {"Ba": {"Vzz_1e21_V_per_m2": -1.58, "asymmetry": 0.81, "isotope": "137Ba", "quadrupole_coupling_size_MHz": 9.0, "highest_NQR_line_MHz": 4.97}, "Pd": {"Vzz_1e21_V_per_m2": -0.53, "asymmetry": 0.0, "isotope": "105Pd", "quadrupole_coupling_size_MHz": 8.48, "highest_NQR_line_MHz": 2.54}, "Pt1": {"Vzz_1e21_V_per_m2": 7.4, "asymmetry": 0.0, "Vzz_axis": "along c"}, "Pt2": {"Vzz_1e21_V_per_m2": 8.6, "asymmetry": 0.0, "Vzz_axis": "along c"}, "Pt3": {"Vzz_1e21_V_per_m2": -8.45, "asymmetry": 0.18, "Vzz_axis": "along c (towards a neighbouring Sn)"}, "Sn1": {"Vzz_1e21_V_per_m2": -9.64, "asymmetry": 0.0}, "Sn2": {"Vzz_1e21_V_per_m2": -4.88, "asymmetry": 0.25}}}, "ground_state": {"method": "r²SCAN", "program": "our DFT code", "energy_above_hull_meV_per_atom": 71, "magnetic_order": "none"}, "notes_on_the_results": {"notes": ["By Löwdin's projections in our DFT code, Pt1's d orbitals hold 9.11 electrons, and dxy + dx²−y² − (dxz + dyz)/2 − dz² is −0.03, with z along the axis of Vzz; Pt2's d orbitals hold 9.12 electrons, and dxy + dx²−y² − (dxz + dyz)/2 − dz² is −0.04, with z along the axis of Vzz; Pt3's d orbitals hold 9.13 electrons, and dxy + dx²−y² − (dxz + dyz)/2 − dz² is +0.05, with z along the axis of Vzz. These counts move charge from anions to cations, so they compare only between sites with like neighbours, and to about 0.03 electron. A positive imbalance makes Vzz more positive, but uneven p orbitals, which aren't counted, often outweigh it.", "The gradient at Pd, Pt1, Pt2 and Pt3 is what is left of large parts that cancel. In our repeats of gradients over 0.3 × 10²¹ V/m² that passed our other checks, our DFT code's and VASP's sizes differed by over a quarter at 3 of 36 sites of Pd.", "At Ba, Pd, Sn1 and Sn2, a coarser mesh of k-points may change the gradient by up to a quarter, or by 0.04 × 10²¹ V/m² where it is small.", "We haven't compared a gradient at Pt1, Pt2 and Pt3 with measurement, so the known error doesn't cover it.", "Where the asymmetry is near 1, Vzz's sign and axis say little."]}, "run_times": {"this_property": ["Our DFT code, r²SCAN single point with electric field gradients (10 atoms, 1,620 k-points): 87 s on 4 vCPUs (Intel Xeon).", "Our DFT code, r²SCAN single point with electric field gradients on a coarser k-mesh as a check (10 atoms, 784 k-points): 44 s on 4 vCPUs (Intel Xeon).", "Our DFT code, r²SCAN single point (10 atoms, 384 k-points): 99 s on 4 vCPUs (Intel Xeon).", "Together these used 15 vCPU-minutes."]}}